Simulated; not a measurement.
{"step": "MoH* → Mo* + H*", "face": "tetragonal MoSi₂(112)", "about": "Part of a network of reactions for the thermal atomic layer deposition of MoSi2 on itself. The slab was cut from the crystal at rev-vdW-DF2's lattice (a = 3.215, c = 7.867 Å), and is 8.3 Å thick, with its lowest 57% of atoms held and Si outermost. In rev-vdW-DF2 it had the lowest surface energy of 19 endings of 9 low-index faces that aren't polar, each in its smallest cell, at chemical potentials midway between those of the film's equilibria with its two neighbouring solids. In rev-vdW-DF2's tests of this slab with Cl, CO and an adatom, a finer k-mesh than the energies' moved an energy of adsorption by up to 0.02 eV (1.8%), a wider cell (where the site was the same) by 0.03 eV (2.3%), and more held layers by 0.09 eV (7.4%), where the percentages are of those energies' mean size. Its outer atoms shift off their symmetric places, in patterns that lie within 0.02 eV a cell of one another. The film is taken to be this form of the crystal, though it may grow in another, or be amorphous.", "method": "Plane-wave PAW DFT in our DFT code. rev-vdW-DF2 made the structures and vibrations, from starts that learned potentials proposed, and r²SCAN+rVV10, optB88-vdW and RPBE are single points on those structures. optB88-vdW is close kin to rev-vdW-DF2, so their agreement shows little, and RPBE has no dispersion, so it binds large fragments too weakly. A star marks what is adsorbed. Each fragment is alone in its cell on a clean face, where a film that grows is crowded and rough. Energies are electronic, with no zero-point energy unless they say so. The slab is Mo24Si60, with its lowest 48 atoms held, in a cell of 1.24 nm² by 22.5 Å, with a dipole correction. Its k-mesh is 2×2 shifted for structures and 3×3 for energies, which are extrapolated from a Gaussian smearing of 0.2 eV. Each energy had a search for lower electronic states. rev-vdW-DF2's also tested for a magnet, and the other methods have spin only where it found one. Wavenumbers are with the slab held still, so by the reduced mass the stretch of a bond to one of its atoms is too low, by up to about half where that atom is much the lighter. Reactants and products are each at their lowest found, and apart, from runs that aren't among those timed here. Atoms count as bonded within 1.22 times the sum of their covalent radii plus 0.1 Å, and hollows of different stacking aren't told apart.", "search": "The learned potential PET-MAD began 18 scans and 40 guesses with the bonds half made, and refined the lowest, which it also tried at 24 other places. Another learned potential climbed from 32 copies of the lowest tops. DFT tried 3 of the lowest paths, and a lower one may exist. Moves between sites and conformers are taken to be faster than the step. One calculator jumped between all these structures, which is the likely cause of any warning on its trajectory's energy.", "known_errors": ["Against 15 barriers of small molecules on Ru, Rh, Ir and NiAl, derived from measurements (three are those of functionals that match molecular beams, one of them RPBE), the mean absolute error was 0.41 eV (46% of the mean size) in rev-vdW-DF2, 0.50 (55%) in r²SCAN+rVV10, 0.35 (39%) in optB88-vdW and 0.16 (18%) in RPBE. On average rev-vdW-DF2 put the 7 from the gas 0.56 eV (77%) too low, the 5 splittings on the surface 0.29 eV (31%) too low and the 3 recombinations 0.28 eV (22%) too high. In rev-vdW-DF2, 29 differences between them of over 0.2 eV (0.87 on average) were 58% off, and 86% had the right sign. So rev-vdW-DF2 missed our pass mark (0.2 eV and 25%, with differences under 50% off and 85% right in sign). RPBE met it. Trends between faces are barely tested. No measured case had a halogen, a precursor or a large ligand, or was on Mo or a silicide.", "In all 26 whole reactions that were checked against tabulated enthalpies (of metal halides, carbonyls and RuO₄), all four methods put the way from the gaseous precursor to the film too far uphill, by a mean 1.6 to 1.9 eV a molecule (47% to 57% of the mean size). Their spread doesn't show this error, and how it's shared among the steps is unknown.", "A random 162 steps were searched again on PET-MAD alone, about three times as hard and from another seed. In rev-vdW-DF2 its top was over 0.1 eV lower (about 14% of a typical barrier) in 24, and that much higher in 11. Only 10 of the lower ones were converged saddles that lead to the products, and those were at most 0.5 eV lower.", "As a test of the program alone, VASP made r²SCAN+rVV10 single points on the same structures for 1099 steps of smaller fragments without spin. Its barriers differed from our DFT code's by a mean 0.004 eV (0.6% of their mean size), and by at most 0.03."], "outcome": "The top is a saddle that was converged on DFT's forces, with a negative curvature along its mode. DFT relaxations from its two sides gave the structures before and after it. Those could stop at 0.05 eV/Å, so either may be a shelf and no true minimum.", "top_above_the_reactants_eV": {"rev-vdW-DF2": 0.69, "r²SCAN+rVV10": 0.81, "optB88-vdW": 0.71, "RPBE": 0.71, "range": "0.12 eV, 16% of their mean size (0.12 eV without RPBE)"}, "reaction_energy_eV": {"rev-vdW-DF2": -0.1, "r²SCAN+rVV10": -0.07, "optB88-vdW": -0.14, "RPBE": -0.16, "range": "0.09 eV, 77% of their mean size (0.07 eV without RPBE)", "signs": "agree"}, "rates": {"about": "By transition-state theory, at kT/h over the highest in free energy of the top and the two sides, with no tunnelling, diffusion or count of equivalent paths. Where two fragments meet, a constant is per site, and is to be multiplied by both coverages. The adsorbate's atoms vibrate harmonically on a rigid slab, with imaginary modes and those under 50 cm⁻¹ raised to that, which understates the entropy of what is loosely bound.", "°C": [200, 300, 400], "forward": {"rev-vdW-DF2_zero_point_change_to_the_top_eV": -0.05, "rev-vdW-DF2_prefactor_over_the_top_at_300_°C_per_s": "1.2e+13", "log10_rate_constant_per_s": {"rev-vdW-DF2": [6.2, 7.5, 8.3], "r²SCAN+rVV10": [5.0, 6.4, 7.5], "optB88-vdW": [6.0, 7.3, 8.2], "RPBE": [6.0, 7.3, 8.2], "range": [1.2, 1.1, 0.8], "range_without_RPBE": [1.2, 1.1, 0.8]}}, "backward": {"rev-vdW-DF2_zero_point_change_to_the_top_eV": -0.08, "rev-vdW-DF2_prefactor_over_the_top_at_300_°C_per_s": "9.0e+12", "log10_rate_constant_per_s": {"rev-vdW-DF2": [5.3, 6.7, 7.7], "r²SCAN+rVV10": [4.4, 6.0, 7.0], "optB88-vdW": [4.6, 6.1, 7.2], "RPBE": [4.4, 6.0, 7.0], "range": [0.9, 0.7, 0.7], "range_without_RPBE": [0.9, 0.7, 0.7]}}}, "in_rev-vdW-DF2": {"apart": {"MoH*": "Mo to 2 Mo and 5 Si; H to 1 Si", "Mo*": "Mo to 2 Mo and 5 Si", "H*": "H to 1 Si"}, "along_the_path": {"before": {"eV_against_the_top_on_the_structures_mesh": -0.09, "parting_Mo1–H2_Å": 1.86, "bonded": "Mo to 2 Mo and 5 Si; H to 1 Mo"}, "top": {"eV_against_the_top_on_the_structures_mesh": 0.0, "parting_Mo1–H2_Å": 2.37, "bonded": "Mo to 2 Mo and 5 Si; H to 1 Mo and 1 Si"}, "after": {"eV_against_the_top_on_the_structures_mesh": -0.11, "parting_Mo1–H2_Å": 3.2, "bonded": "Mo to 2 Mo and 5 Si; H to 1 Mo and 1 Si"}}, "at_the_top": {"bonds_to_the_slab_Å": {"Mo1–Si(s)": [2.44, 2.47, 2.49, 2.51, 2.52], "Mo1–Mo(s)": [3.13, 3.27], "H2–Mo(s)": [1.84], "H2–Si(s)": [1.87]}, "bader_charge_e": -0.25, "bader_charges_e": {"Mo1": 0.09, "H2": -0.34}, "work_function_eV": {"clean": 4.58, "with_it": 4.37}, "d_band_centre_of_the_bonded_atoms_when_clean_eV": -0.28, "largest_move_of_a_slab_atom_Å": 0.33, "wavenumbers_cm-1": "377i 173 175 210 497 1285", "structure_Å": "Mo1 0.00 0.00 0.71; H2 2.10 -1.08 0.64; Si(s) 0.00 0.12 -1.76; Mo(s) -0.79 2.57 -1.16; Mo(s) 2.46 -0.67 -1.11; Si(s) 1.56 1.68 -0.34; Si(s) -1.62 -1.50 -0.50; Si(s) -2.25 0.90 0.10; Si(s) 0.74 -2.25 0.10"}}, "run_times": ["a search for a fragment's poses with the learned potential PET-MAD (86 atoms): 292 s on 16 vCPUs (Intel Xeon).", "a search for a step's saddles with the learned potential PET-MAD (86 atoms): 477 s on 16 vCPUs (AMD EPYC).", "rev-vdW-DF2 search for a saddle and its ends in our DFT code, with the learned potential PET-MAD choosing the steps, 2 runs (86 atoms): 640 to 974 s each on 16 vCPUs (AMD EPYC, Intel Xeon).", "rev-vdW-DF2 relaxation of a slab in our DFT code (84 atoms): 23 s on 16 vCPUs (AMD EPYC).", "rev-vdW-DF2 single point on a slab in our DFT code, with a search for lower electronic states, 3 runs (84 to 86 atoms): 14 to 179 s each on 16 vCPUs (AMD EPYC).", "r²SCAN+rVV10 single point on a slab in our DFT code, with a search for lower electronic states, 2 runs (84 to 86 atoms): 67 to 209 s each on 16 vCPUs (AMD EPYC, Intel Xeon).", "optB88-vdW single point on a slab in our DFT code, with a search for lower electronic states, 2 runs (84 to 86 atoms): 36 to 104 s each on 16 vCPUs (AMD EPYC, Intel Xeon).", "RPBE single point on a slab in our DFT code, with a search for lower electronic states, 2 runs (84 to 86 atoms): 15 to 38 s each on 16 vCPUs (AMD EPYC, Intel Xeon).", "searches for saddles and their ends with a learned potential, and not DFT (86 atoms): 9 s on one shared H100.", "rev-vdW-DF2 force constants of an adsorbate by finite differences in our DFT code (86 atoms): 102 s on 16 vCPUs (AMD EPYC)."]}